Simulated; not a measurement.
{"film": "amorphous In–Ga–Zn oxide (In:Ga:Zn = 3:1:2)", "defect": "one added H", "method": "Plane-wave PAW DFT in VASP 6.6.1, with the potentials In_d, Ga_d_GW, Zn, O and H, at 450 eV, in a periodic amorphous cell of about 72 metal atoms, made self-consistent at the one k-point (¼, ¼, ¼). Each run begins with a rough one in PBEsol, which in a charged cell gives a BRMIX warning, as it starts from neutral atoms. Every run is a single point at a structure that r²SCAN relaxed in our DFT code, in a cell that a learned potential had quenched. A defect's structure is a minimum from a search about one site. It needn't be the lowest there, nor its charge the stable one. The cell has one defect for about 100 O, and a uniform background cancels any charge. Its O are matched to the perfect film's by the least movement, which also names any vacant site, and a distance from the defect is from the nearest of that site and its H. r²SCAN and LAK are meta-GGAs, and HSE06 is a screened hybrid. A quadrupole coupling, as NMR sees it, is C_Q = eQV_zz/h, where V_zz is the largest principal value in size of the electric field gradient at the nucleus, with the atoms at rest and no spin. η is that tensor's asymmetry, from 0 to 1, and near 1 the sign of C_Q means little. Q is 2.85783 for ²H, −25.58 for ¹⁷O, 772 for ¹¹⁵In, 107 for ⁷¹Ga and 122 for ⁶⁷Zn, in mb (Pyykkö, Mol. Phys. 116, 1328, 2018), the last good to 8%. The cores are frozen, so their polarisation is left out. The atoms described are any H, any hydroxyl's O, the nearest metal to any H on metal and, where electrons are trapped, the nearby metal or pair of metals whose spheres gain most s electrons in r²SCAN. Beside an H, those must also match the metals that hold the electrons in our DFT code. If that leaves no O or no metal, the most changed one is added, which is that within 4 Å whose 1s level the defect moves most, up or down. In, Ga and Zn count as bonded to O within 2.65, 2.35 and 2.5 Å, and to H within 2.45, 2.2 and 2.25, and H to O within 1.3.", "film's_making": "The film is modelled by 7 cubic, periodic and stoichiometric cells of 168 atoms, with no surface and no hydrogen of their own. A learned potential cooled each from a melt, at 10 K/ps from 1,900 to 700 K, at no pressure. 1 more of this film's cells was dropped for beginning to crystallise. r²SCAN relaxed the cells to zero pressure, though a cube keeps a shear stress of about 1 GPa, and aged them: it put a vacancy (neutral, and +2) or a proton at each O, or a hydride beside each metal atom, relaxed, undid that and relaxed again, and kept any form that was over 0.04 eV lower with no O–O or metal–metal bond. A wider search can still find lower ones. A sputtered or ALD film isn't made so, and its structure may differ.", "known_errors": "Against PySCF's r²SCAN with all electrons in 11 small molecules, the gradients at In, Ga and Zn were on average 10 to 12% too small with the usual potentials, and 2 to 4% with semicore ones, which free the next s and p shells. With either they were about 4% too small at O, and 3% too large at H. In four cells of amorphous InGaZnO₄, semicore potentials raised In's by 10%, Ga's by 9% and Zn's by 4%. No value here is corrected for that. In five defects' cells with the usual potentials, a cutoff of 600 eV or four k-points moved an element's in r²SCAN by under 1% on average. No larger cell was tried, and no second code has repeated a film.", "lab_check": "Against seven measured couplings of Zn, Ga and O in crystalline oxides and hydroxides, r²SCAN's median miss was 20%, which misses our bar of 15%, LAK's 20% and HSE06's 18%. r²SCAN's were 20 to 26% too small at three Ga, 43% at the one Zn, and up to 17% too large at three O. With semicore potentials, which we tried afterwards, its median miss was 18%. We found none at In or H, or in a film.", "series": "Quadrupole couplings: added H atoms in amorphous In–Ga–Zn oxide (In:Ga:Zn = 3:1:2)", "cell": {"name": "cell 4, site 103", "atoms_with_no_defect": "In36 Ga12 Zn24 O96", "side_Å": 12.93, "film's_density_g/cm³": 6.19}, "charge": "−1", "hydrogen_is": "H on metal", "atoms_within_4_Å_of_the_defect_or_described_below,_by_their_numbers_in_this_cell,_xyz_in_Å": "H 168: 0.00 0.00 0.00; Zn 68: -1.10 0.75 -0.94; Zn 70: -0.30 -0.16 1.64; O 135: 0.34 1.54 -2.06; O 147: 1.53 -0.23 2.24; O 127: -1.56 -1.63 1.67; O 137: 1.07 -2.48 0.78; O 165: -2.52 1.66 0.08; O 99: -2.17 -0.45 -2.11; O 103: -0.55 1.60 2.59; O 113: 0.42 -1.45 -2.76; Ga 43: 2.70 -1.12 1.16; In 19: 1.52 2.81 -0.73; In 4: 1.48 -2.59 -1.39; Ga 39: 0.82 0.26 -3.29; O 133: 3.09 -1.34 -0.71; In 28: -0.97 -3.34 0.75; O 89: -0.25 3.62 -0.28; In 23: -1.43 3.17 1.36; O 151: -0.56 -3.49 -1.30; O 126: 2.26 2.75 1.46; In 32: -1.49 -2.35 -2.82", "about_this_form": ["This form came from a search for H on metal, which usually isn't the lowest at this charge: in r²SCAN a hydroxyl beside a metal–metal bond is often lower."], "nuclei": [{"nucleus": "²H of atom 168", "is": "an H on metal", "neighbours_(and_how_many_O_each_metal_has)": "Zn at 1.63 Å (3 O), Zn at 1.67 Å (3 O); nearest O at 2.60 and 2.72 Å", "C_Q_MHz": {"r²SCAN": 0.063, "LAK": 0.065, "HSE06": 0.064}, "η": {"r²SCAN": 0.53, "LAK": 0.53, "HSE06": 0.54}}, {"nucleus": "¹⁷O of atom 127", "is": "the most changed O within 4 Å", "neighbours_(and_how_many_O_each_metal_has)": "Zn at 1.93 Å (3 O), In at 2.03 Å (5 O), In at 2.06 Å (5 O)", "from_the_defect_Å": 2.8, "in_the_perfect_film": "Zn at 1.98 Å (4 O), Zn at 2.12 Å (4 O), In at 2.12 Å (5 O), In at 2.16 Å (5 O)", "moved_from_there_Å": 1.06, "in_the_perfect_film_in_r²SCAN": {"C_Q_MHz": -2.65, "η": 0.64}, "C_Q_MHz": {"r²SCAN": 4.76, "LAK": 4.33, "HSE06": 5.0}, "η": {"r²SCAN": 0.6, "LAK": 0.62, "HSE06": 0.61}}, {"nucleus": "⁶⁷Zn of atom 68", "is": "the nearest metal to an H on metal", "neighbours": "O at 1.97, 1.99 and 1.99 Å; H at 1.63 Å; nearest metal Zn at 2.84 Å", "from_the_defect_Å": 1.63, "in_the_perfect_film": "O at 1.94, 1.98, 1.98 and 2.12 Å; nearest metal Zn at 3.03 Å", "moved_from_there_Å": 0.44, "in_the_perfect_film_in_r²SCAN": {"C_Q_MHz": 18.0, "η": 0.78}, "C_Q_MHz": {"r²SCAN": 13.0, "LAK": 13.2, "HSE06": 13.7}, "η": {"r²SCAN": 0.92, "LAK": 0.91, "HSE06": 0.87}}], "other_atoms_within_4_Å": {"columns": "the atom (and its neighbours), its distance from the defect in Å, C_Q in MHz in the perfect film in r²SCAN, the same here in r²SCAN, LAK and HSE06, and η here in r²SCAN", "rows": ["Zn 70 (3 O and 1 H, was 4 O) 1.67 33.8 -17.5 -17.5 -17.8 0.18", "O 135 (InGaZn) 2.60 5.43 4.61 4.26 4.81 0.55", "O 147 (InGaZn) 2.72 4.85 -4.64 -4.37 -4.89 0.88", "O 137 (In3Ga) 2.81 3.95 3.80 3.64 3.94 0.47", "O 165 (InGaZn) 3.02 -3.48 -3.14 -2.99 -3.24 0.89", "O 99 (InZn3) 3.07 -1.83 -2.09 -2.07 -2.15 0.37", "O 103 (In3Zn) 3.09 -2.10 -1.41 -1.28 -1.58 0.41", "O 113 (In2Ga) 3.14 4.87 5.21 4.87 5.44 0.27", "Ga 43 (5 O) 3.14 -21.2 -22.7 -22.9 -23.7 0.89", "In 19 (5 O) 3.28 -388 -417 -415 -439 0.73", "In 4 (6 O) 3.29 -214 -204 -201 -213 0.70", "Ga 39 (4 O) 3.40 9.8 10.6 10.6 11.2 0.53", "O 133 (In2GaZn) 3.45 1.86 2.03 1.87 2.13 0.39", "In 28 (5 O) 3.56 -142 -188 -187 -199 0.89", "O 89 (In3) 3.64 5.50 5.28 4.85 5.56 0.21", "In 23 (6 O) 3.73 -150 -154 -153 -161 0.98", "O 151 (In3Zn) 3.76 1.38 1.41 1.35 1.45 0.74", "O 126 (In4) 3.84 2.22 2.03 1.89 2.17 0.93", "In 32 (5 O) 3.96 311 328 323 345 0.15"]}, "run_times": ["r²SCAN ground state, with core levels and field gradients, in VASP, 2 runs (168 to 169 atoms): 544 to 1,009 s each on 16 vCPUs (Intel Xeon).", "LAK ground state, with core levels and field gradients, in VASP (169 atoms): 672 s on 16 vCPUs (Intel Xeon).", "HSE06 ground state, with core levels and field gradients, in VASP (169 atoms): 3,940 s on 16 vCPUs (Intel Xeon)."]}